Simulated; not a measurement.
{"step": "iPr-amd* → CH3CH(CH3)NC(CH3)NC(CH3)CH3* + H*", "abbreviations": {"iPr-amd": "N,N'-diisopropylacetamidinate, C8H17N2"}, "face": "Ni₂Al₃(10-11)", "about": "Part of a network of reactions for the thermal atomic layer deposition of Ni2Al3 on itself. The slab was cut from the crystal at rev-vdW-DF2's lattice (a = 4.023, c = 4.895 Å), and is 8.5 Å thick, with its lowest 56% of atoms held and Al outermost. In rev-vdW-DF2 it had the lowest surface energy of 27 endings of 9 low-index faces that aren't polar, each in its smallest cell, at chemical potentials midway between those of the film's equilibria with its two neighbouring solids. In rev-vdW-DF2's tests of this slab with Cl, CO and an adatom, a finer k-mesh than the energies' moved an energy of adsorption by up to 0.01 eV (0.9%), a wider cell (where the site was the same) by 0.01 eV (0.9%), and more held layers by 0.04 eV (2.9%), where the percentages are of those energies' mean size.", "method": "Plane-wave PAW DFT in our DFT code. rev-vdW-DF2 made the structures and vibrations, from starts that learned potentials proposed, and r²SCAN+rVV10, optB88-vdW and RPBE are single points on those structures. optB88-vdW is close kin to rev-vdW-DF2, so their agreement shows little, and RPBE has no dispersion, so it binds large fragments too weakly. A star marks what is adsorbed. Each fragment is alone in its cell on a clean face, where a film that grows is crowded and rough. Energies are electronic, with no zero-point energy unless they say so. The slab is Al96Ni48, with its lowest 80 atoms held, in a cell of 1.93 nm² by 27.5 Å, with a dipole correction. Its k-mesh is 2×2 shifted for structures and 3×3 for energies, which are extrapolated from a Gaussian smearing of 0.2 eV. Each energy had a search for lower electronic states. rev-vdW-DF2's also tested for a magnet, and the other methods have spin only where it found one. Wavenumbers are with the slab held still, so by the reduced mass the stretch of a bond to one of its atoms is too low, by up to about half where that atom is much the lighter. Reactants and products are each at their lowest found, and apart, from runs that aren't among those timed here. Atoms count as bonded within 1.22 times the sum of their covalent radii plus 0.1 Å, and hollows of different stacking aren't told apart.", "search": "The learned potential PET-MAD began 18 scans and 40 guesses with the bonds half made, and refined the lowest, which it also tried at 24 other places. Another learned potential climbed from 32 copies of the lowest tops. DFT tried 3 of the lowest paths, and a lower one may exist. Moves between sites and conformers are taken to be faster than the step. One calculator jumped between all these structures, which is the likely cause of any warning on its trajectory's energy.", "known_errors": ["Against 15 barriers of small molecules on Ru, Rh, Ir and NiAl, derived from measurements (three are those of functionals that match molecular beams, one of them RPBE), the mean absolute error was 0.41 eV (46% of the mean size) in rev-vdW-DF2, 0.50 (55%) in r²SCAN+rVV10, 0.35 (39%) in optB88-vdW and 0.16 (18%) in RPBE. On average rev-vdW-DF2 put the 7 from the gas 0.56 eV (77%) too low, the 5 splittings on the surface 0.29 eV (31%) too low and the 3 recombinations 0.28 eV (22%) too high. In rev-vdW-DF2, 29 differences between them of over 0.2 eV (0.87 on average) were 58% off, and 86% had the right sign. So rev-vdW-DF2 missed our pass mark (0.2 eV and 25%, with differences under 50% off and 85% right in sign). RPBE met it. Trends between faces are barely tested. No measured case had a halogen, a precursor or a large ligand, or was on Mo or a silicide.", "A random 162 steps were searched again on PET-MAD alone, about three times as hard and from another seed. In rev-vdW-DF2 its top was over 0.1 eV lower (about 14% of a typical barrier) in 24, and that much higher in 11. Only 10 of the lower ones were converged saddles that lead to the products, and those were at most 0.5 eV lower.", "As a test of the program alone, VASP made r²SCAN+rVV10 single points on the same structures for 1099 steps of smaller fragments without spin. Its barriers differed from our DFT code's by a mean 0.004 eV (0.6% of their mean size), and by at most 0.03."], "outcome": "The top is a saddle that was converged on DFT's forces, with a negative curvature along its mode. DFT relaxations from its two sides gave the structures before and after it. Those could stop at 0.05 eV/Å, so either may be a shelf and no true minimum.", "top_above_the_reactants_eV": {"rev-vdW-DF2": 1.07, "r²SCAN+rVV10": 1.09, "optB88-vdW": 1.06, "RPBE": 1.61, "range": "0.55 eV, 46% of their mean size (0.03 eV without RPBE)"}, "reaction_energy_eV": {"rev-vdW-DF2": -0.14, "r²SCAN+rVV10": -0.11, "optB88-vdW": -0.19, "RPBE": 0.08, "range": "0.27 eV, 208% of their mean size (0.08 eV without RPBE)", "signs": "differ, but only by RPBE's"}, "rates": {"about": "By transition-state theory, at kT/h over the highest in free energy of the top and the two sides, with no tunnelling, diffusion or count of equivalent paths. Where two fragments meet, a constant is per site, and is to be multiplied by both coverages. The adsorbate's atoms vibrate harmonically on a rigid slab, with imaginary modes and those under 50 cm⁻¹ raised to that, which understates the entropy of what is loosely bound.", "°C": [200, 300, 400], "forward": {"rev-vdW-DF2_zero_point_change_to_the_top_eV": -0.23, "rev-vdW-DF2_prefactor_over_the_top_at_300_°C_per_s": "2.3e+11", "log10_rate_constant_per_s": {"rev-vdW-DF2": [2.4, 4.0, 5.1], "r²SCAN+rVV10": [2.1, 3.8, 4.9], "optB88-vdW": [2.5, 4.1, 5.2], "RPBE": [-3.4, -0.8, 1.1], "range": [5.9, 4.9, 4.1], "range_without_RPBE": [0.4, 0.3, 0.3]}}, "backward": {"rev-vdW-DF2_zero_point_change_to_the_top_eV": -0.04, "rev-vdW-DF2_prefactor_over_the_top_at_300_°C_per_s": "1.0e+12", "log10_rate_constant_per_s": {"rev-vdW-DF2": [-0.4, 1.8, 3.3], "r²SCAN+rVV10": [-0.4, 1.8, 3.3], "optB88-vdW": [-0.9, 1.3, 2.9], "RPBE": [-3.8, -1.1, 0.9], "range": [3.4, 2.9, 2.4], "range_without_RPBE": [0.5, 0.5, 0.4]}}}, "in_rev-vdW-DF2": {"apart": {"iPr-amd*": "N to 1 Al (×2)", "CH3CH(CH3)NC(CH3)NC(CH3)CH3*": "C to 1 Al; N to 1 Al (×2)", "H*": "H to 1 Al"}, "along_the_path": {"before": {"eV_against_the_top_on_the_structures_mesh": -0.3, "parting_C18–H19_Å": 1.13, "bonded": "C to 1 Al; N to 2 Al; N to 1 Al"}, "top": {"eV_against_the_top_on_the_structures_mesh": 0.0, "parting_C18–H19_Å": 1.65, "bonded": "C to 1 Al; N to 2 Al; N to 1 Al; H to 1 Al"}, "after": {"eV_against_the_top_on_the_structures_mesh": -0.25, "parting_C18–H19_Å": 2.74, "bonded": "C to 1 Al; N to 2 Al; N to 1 Al; H to 1 Al"}}, "at_the_top": {"bonds_to_the_slab_Å": {"C5–Al(s)": [2.12], "N6–Al(s)": [1.96, 2.1], "N17–Al(s)": [1.95], "H19–Al(s)": [1.73]}, "own_bonds_Å": {"C1–C5": 1.53, "C5–N6": 1.52, "N6–C7": 1.51, "C7–C9": 1.53, "C7–C13": 1.53, "C5–N17": 1.48, "N17–C18": 1.35, "C18–C20": 1.51, "C18–C24": 1.51}, "bader_charge_e": -2.5, "bader_charges_e": {"C1": 0.02, "C5": -0.0, "N6": -1.47, "C7": 0.28, "C9": 0.03, "C13": 0.01, "N17": -1.34, "C18": 0.51, "C20": 0.03, "C24": 0.03}, "work_function_eV": {"clean": 3.88, "with_it": 3.36}, "largest_move_of_a_slab_atom_Å": 0.33, "wavenumbers_cm-1": "568i 73 79 99 106 138 143 178 188 208 215 216 255 262 269 279 329 336 358 396 413 430 459 546 602 661 668 744 771 787 818 862 896 911 914 926 971 1010 1017 1041 1074 1087 1104 1123 1150 1212 1273 1294 1342 1347 1350 1353 1358 1368 1398 1405 1410 1419 1421 1432 1436 1444 1454 1457 1474 2807 2908 2915 2920 2938 2942 2957 2982 2984 3001 3008 3012 3014 3021 3029 3044", "structure_Å": "C1 0.00 0.00 2.84; H2 0.25 1.07 2.86; H3 -0.34 -0.30 3.84; H4 0.94 -0.53 2.62; C5 -1.00 -0.32 1.73; N6 -1.04 -1.82 1.45; C7 -1.15 -2.78 2.61; H8 -1.41 -3.74 2.11; C9 -2.31 -2.47 3.55; H10 -3.25 -2.35 3.00; H11 -2.44 -3.31 4.26; H12 -2.13 -1.56 4.14; C13 0.15 -3.07 3.36; H14 0.05 -4.03 3.90; H15 1.00 -3.18 2.66; H16 0.41 -2.30 4.10; N17 -2.40 0.14 1.92; C18 -2.90 1.11 2.70; H19 -3.23 2.42 1.75; C20 -2.11 1.92 3.70; H21 -2.76 2.72 4.10; H22 -1.22 2.39 3.26; H23 -1.79 1.30 4.55; C24 -4.34 0.90 3.11; H25 -4.35 0.25 4.00; H26 -4.92 0.38 2.32; H27 -4.85 1.85 3.35; Al(s) -0.28 0.63 -0.02; Al(s) -2.37 -2.56 0.00; Al(s) 0.29 -2.13 0.04; Al(s) -3.07 0.13 0.09; Al(s) -3.60 2.97 0.16"}}, "notes": ["Whatever has over nine atoms other than H is in a wider cell than the rest. Each energy is taken against its own cell's clean slab."], "run_times": ["a search for a fragment's poses with the learned potential PET-MAD (171 atoms): 1,919 s on 16 vCPUs (Intel Xeon).", "a search for a step's saddles with the learned potential PET-MAD (171 atoms): 1,580 s on 16 vCPUs (AMD EPYC).", "rev-vdW-DF2 search for a saddle and its ends in our DFT code, with the learned potential PET-MAD choosing the steps (171 atoms): 1,777 s on 16 vCPUs (AMD EPYC).", "rev-vdW-DF2 relaxation of a slab in our DFT code (144 atoms): 128 s on 16 vCPUs (Intel Xeon).", "rev-vdW-DF2 single point on a slab in our DFT code, with a search for lower electronic states, 2 runs (144 atoms): 99 to 707 s each on 16 vCPUs (AMD EPYC, Intel Xeon).", "r²SCAN+rVV10 single point on a slab in our DFT code, with a search for lower electronic states, 2 runs (144 to 171 atoms): 380 to 432 s each on 16 vCPUs (AMD EPYC, Intel Xeon).", "optB88-vdW single point on a slab in our DFT code, with a search for lower electronic states, 2 runs (144 to 171 atoms): 102 to 305 s each on 16 vCPUs (AMD EPYC, Intel Xeon).", "RPBE single point on a slab in our DFT code, with a search for lower electronic states, 2 runs (144 to 171 atoms): 76 to 90 s each on 16 vCPUs (AMD EPYC).", "searches for saddles and their ends with a learned potential, and not DFT (171 atoms): 27 s on one shared H100.", "a run of our DFT code that needed more memory (171 atoms): 301 s on 16 vCPUs (AMD EPYC).", "rev-vdW-DF2 single point on a slab in our DFT code, with a search for lower electronic states (171 atoms): 249 s on 32 vCPUs (AMD EPYC).", "rev-vdW-DF2 force constants of an adsorbate by finite differences in our DFT code, 5 runs (171 atoms): 1,445 to 3,679 s each on 16 vCPUs (AMD EPYC, Intel Xeon)."]}